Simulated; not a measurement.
{"material": "amorphous ZrO₂", "defect": "interstitial K", "method": "These results are calculated by density functional theory, in the hybrid HSE06 unless a key names another functional. The film is modelled by 6 periodic cells, with no surface, which were chosen from 12 for a low energy and a wide gap. First the learned potential PET-MAD-S 1.6 quenched them from the melt at about 70 K/ps, with springs to keep hot anions from pairing. r²SCAN then aged each by keeping whichever of over 100 local disturbances lowered it, and r²SCAN+rVV10 relaxed it to zero stress. Plain r²SCAN then relaxed its atoms once more. Each site is a random hollow of a cell. The film only relaxes about the defect, and isn't melted or annealed with it, so an impurity that was there during growth may be bonded otherwise. The search can move the defect by a bond or more, and to another place at each charge. Our plane-wave PAW DFT code relaxed each charge at fixed volume and spin, first in r²SCAN (500 eV) from distorted starts and from the neighbouring charges' structures, and then in HSE06 (450 eV) from the best of those, at Γ. Spin–orbit coupling and zero-point motion are left out. Charged cells have Kumagai and Oba's correction, and vertical levels that of Gake et al., both in our own code, with the film's dielectric constants from perturbation theory in r²SCAN, at Γ in one to three of its cells.", "known_error": "In our tests, mostly on vacancies, H and main-group guests in oxides and nitrides, a site's thermodynamic level in HSE06 moved by 0.05 eV in VASP at the same structures (root mean square), by 0.2 in a cell four times as large, and by 0.2 with 60% more starts, which moved a mean of six sites by 0.1. Most hardly moved, and a few by 1 eV or more. Those starts moved HSE06's vertical levels by 0.4 eV, and formation energies in both HSE06 and r²SCAN by 0.2, apart from two sites in Si₃N₄. Where we compared them, HSE06's gaps of such cells lay from about 1.5 eV under measured ones (SiO₂ and AlN) to about 1 over (Nb₂O₅), so whether a level near an edge is in a real film's gap isn't settled.", "check_against_measurements": "In HSE06, eleven vertical levels in amorphous oxides were 0.9 eV from measured absorption, photoemission and detrapping energies (root mean square), which misses our bar of 0.6, though an absorption also has the attraction that these leave out. The error in a change was 1.2 eV, against 2.1 for predicting none. HSE06's thermodynamic levels in two silicate glasses failed against redox potentials in melts: under 80% of pairs were in order, and changes were worse than predicting none. A melt compensates each charge and these cells don't, and the errors follow the defect's charge, by about 1 eV for each unit.", "definitions": "A level is the Fermi level at which two relaxed charges are equal in energy, whatever barrier lies between them. A vertical level keeps the atoms of its first charge, and has no attraction between electron and hole. Each method's edges are its own highest filled and lowest empty levels of the same cell with nothing added. They can be tail states, and they and the film's own traps can lie on the miscoordinated atoms that a fast quench leaves. U is the level at which a charge gains an electron less that at which it loses one. It is given only at sites where every carrier is on or beside the defect, and the spin on the K changes in both steps with no bond between anions made or broken, so its mean needn't be the difference of the mean levels. A carrier counts as spread if under about half of it lies in a sphere of 15 atoms' volume. So small a cell can't hold a shallow, hydrogen-like state. A state with no unpaired electron is spin-restricted. Each method has its own state of each charge, which is the lowest that it found, except that one with a spread carrier has to be 0.7 eV lower to count, and one with a carrier trapped elsewhere 0.5 eV. Charges that weren't tried can be lower, as the film itself can trap further carriers. A bond is any contact within 0.45 Å of the covalent radii's sum that no third atom bridges at over 80°. Formation energies have the Fermi level at the method's own valence edge, and exchange atoms with bcc K. They leave out what the glass itself gained, where undoing the defect shows a gain. If the K held all the change, its formal valence would be the charge. An atom's spin or share is that in its Voronoi cell.", "charges_tried": ["+1", "0"], "site": "6 of 6", "place_angstrom": [0.59, 5.18, 10.41], "the_host_cells_atoms_by_number_of_bonds_in_r2scan": {"O": {"2": 3, "3": 46, "4": 23}, "Zr": {"5": 1, "6": 15, "7": 19, "8": 1}}, "structure_before_relaxing_made_from_the_r2scan_host": {"lattice_angstrom": [[10.994, 0.081, 0.074], [0.081, 10.905, 0.126], [0.074, 0.126, 11.398]], "positions_angstrom": {"O1": [4.86, 6.27, 2.72], "O2": [1.33, 9.78, 9.16], "O3": [1.56, 4.63, 2.19], "O4": [8.63, 9.08, 5.44], "O5": [1.15, 8.59, 0.86], "O6": [3.17, 3.55, 7.18], "O7": [1.29, 1.63, 1.76], "O8": [3.25, 0.79, 4.55], "O9": [8.78, 1.88, 11.35], "O10": [1.94, 6.89, 8.3], "O11": [4.23, 0.2, 7.14], "O12": [4.74, 4.0, 4.58], "O13": [1.36, 8.25, 5.72], "O14": [10.68, 7.02, 3.38], "O15": [9.12, 9.49, 0.29], "O16": [6.85, 5.17, 5.95], "O17": [9.93, 2.84, 2.06], "O18": [4.96, 5.86, 8.53], "O19": [7.55, 9.6, 9.31], "O20": [2.74, 5.62, 5.71], "O21": [7.05, 10.8, 6.62], "O22": [7.15, 7.21, 10.56], "O23": [6.08, 8.7, 4.34], "O24": [2.41, 1.27, 8.63], "O25": [8.53, 10.79, 3.04], "O26": [8.61, 3.41, 7.22], "O27": [5.68, 0.13, 3.44], "O28": [7.58, 5.42, 1.07], "O29": [0.25, 1.06, 4.26], "O30": [7.29, 3.99, 10.38], "O31": [9.87, 10.48, 9.27], "O32": [3.7, 9.11, 5.3], "O33": [3.99, 8.4, 8.26], "O34": [10.1, 6.32, 1.08], "O35": [4.88, 6.81, 5.82], "O36": [9.74, 4.17, 11.08], "O37": [2.22, 6.03, 0.09], "O38": [5.79, 3.35, 7.77], "O39": [5.4, 1.76, 5.48], "O40": [8.26, 4.4, 3.23], "O41": [3.13, 10.69, 11.05], "O42": [10.56, 3.95, 4.82], "O43": [4.65, 7.76, 10.76], "O44": [3.84, 3.52, 2.21], "O45": [0.65, 4.57, 8.17], "O46": [1.56, 3.14, 10.99], "O47": [7.77, 1.54, 8.84], "O48": [0.28, 0.12, 0.01], "O49": [0.97, 2.34, 6.91], "O50": [8.19, 2.13, 5.07], "O51": [9.76, 0.25, 6.69], "O52": [10.43, 7.45, 10.1], "O53": [6.68, 10.76, 0.66], "O54": [9.17, 5.47, 8.89], "O55": [4.88, 5.27, 11.4], "O56": [10.93, 6.08, 6.26], "O57": [7.51, 7.74, 2.2], "O58": [3.2, 4.48, 9.71], "O59": [2.13, 3.36, 4.54], "O60": [9.99, 8.19, 7.39], "O61": [2.49, 6.91, 3.2], "O62": [8.65, 6.5, 4.8], "O63": [4.62, 2.54, 10.69], "O64": [10.85, 9.64, 4.29], "O65": [10.77, 2.22, 9.39], "O66": [2.59, 9.57, 2.97], "O67": [6.43, 2.47, 2.07], "O68": [5.2, 10.3, 9.78], "O69": [3.85, 0.82, 1.68], "O70": [1.78, 10.8, 6.7], "O71": [5.13, 8.7, 1.71], "O72": [6.96, 8.06, 7.41], "Zr73": [1.81, 3.17, 8.94], "Zr74": [4.86, 4.76, 6.45], "Zr75": [8.81, 6.31, 2.68], "Zr76": [0.59, 2.77, 3.28], "Zr77": [10.78, 2.15, 0.3], "Zr78": [8.27, 11.0, 10.63], "Zr79": [2.06, 10.68, 1.35], "Zr80": [8.59, 9.63, 7.56], "Zr81": [4.85, 0.69, 11.36], "Zr82": [5.99, 8.37, 9.26], "Zr83": [1.09, 4.3, 6.12], "Zr84": [8.92, 3.3, 9.26], "Zr85": [1.01, 6.73, 1.73], "Zr86": [5.31, 10.55, 5.5], "Zr87": [2.97, 1.64, 6.38], "Zr88": [1.74, 10.13, 4.79], "Zr89": [10.83, 6.56, 8.28], "Zr90": [9.38, 0.24, 4.6], "Zr91": [4.16, 8.17, 3.35], "Zr92": [8.58, 4.17, 5.24], "Zr93": [4.9, 2.08, 3.3], "Zr94": [6.91, 7.29, 5.61], "Zr95": [7.09, 1.93, 6.89], "Zr96": [8.93, 6.11, 10.81], "Zr97": [6.99, 9.75, 2.47], "Zr98": [0.28, 0.51, 7.99], "Zr99": [10.95, 9.33, 10.79], "Zr100": [10.35, 7.87, 5.25], "Zr101": [8.01, 3.36, 1.32], "Zr102": [3.33, 10.3, 8.94], "Zr103": [2.94, 4.11, 0.49], "Zr104": [3.01, 7.53, 6.56], "Zr105": [3.26, 4.99, 3.58], "Zr106": [5.44, 4.09, 9.67], "Zr107": [3.37, 6.56, 9.74], "Zr108": [5.81, 6.78, 0.9], "K109": [0.59, 5.18, 10.41]}}, "gap_in_hse06_ev": 5.24, "gap_in_r2scan_ev": 4.07, "levels": [{"charges": "+1/0", "above_valence_edge_in_hse06_ev": 4.44, "below_conduction_edge_in_hse06_ev": 0.8, "above_valence_edge_in_r2scan_ev": 3.55, "notes_on_hse06": ["Here a carrier lies mainly on the film's atoms beyond the defect's first neighbours at charge 0, in a trap that the film has anyway or that the defect made."]}], "states_in_hse06": [{"charge": "+1", "unpaired_electrons": 0, "lowest_of_the_charges_tried_at_fermi_levels": "below 4.44 eV", "formation_energy_in_r2scan_ev": -1.26, "correction_included_in_hse06_ev": 0.27, "bonds_of_the_added_K": "O at 2.37, O at 2.38, O at 2.46, O at 2.50, O at 2.56, O at 2.57, O at 2.85, O at 2.86, O at 3.04 Å", "unpaired_electrons_tried_in_either_method": [0], "starts": {"HSE06": 1, "r²SCAN": 7}, "largest_force_ev_per_angstrom": 0.032, "relaxed_positions_of_atoms_that_moved_over_0.15_angstrom": {"O30": [7.3, 4.2, 10.18], "O36": [9.61, 4.13, 11.17], "O37": [2.43, 6.09, 0.23], "O52": [10.29, 7.52, 10.02], "Zr96": [8.78, 6.14, 10.76], "K109": [0.57, 5.31, 10.6]}}, {"charge": "0", "unpaired_electrons": 1, "carriers": "some trapped elsewhere in the film", "lowest_of_the_charges_tried_at_fermi_levels": "above 4.44 eV", "formation_energy_in_r2scan_ev": 2.29, "bonds_of_the_added_K": "O at 2.36, O at 2.38, O at 2.47, O at 2.52, O at 2.56, O at 2.56, O at 2.86, O at 2.90, O at 2.93 Å", "atoms_with_most_spin": [{"atom": "Zr74", "spin": 0.3, "from_the_added_atom_angstrom": 5.8, "bonds": "O at 2.08, O at 2.13, O at 2.17, O at 2.18, O at 2.18, O at 2.44, O at 2.45 Å"}, {"atom": "Zr104", "spin": 0.27, "from_the_added_atom_angstrom": 5.1, "bonds": "O at 2.03, O at 2.12, O at 2.14, O at 2.15, O at 2.16, O at 2.25 Å"}], "unpaired_electrons_tried_in_either_method": [1], "starts": {"HSE06": 2, "r²SCAN": 13}, "largest_force_ev_per_angstrom": 0.027, "relaxed_positions_of_atoms_that_moved_over_0.15_angstrom": {"O10": [1.83, 6.94, 8.44], "O18": [5.19, 5.91, 8.67], "O30": [7.35, 4.11, 10.31], "O37": [2.46, 6.05, 0.23], "O52": [10.26, 7.53, 10.01], "O56": [10.78, 6.02, 6.22], "Zr103": [3.11, 4.06, 0.52], "K109": [0.6, 5.35, 10.56]}}]}